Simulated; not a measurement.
{"formula": "La2Ag3Al5", "space_group": "Ibam", "property": "plasma frequency and Fermi velocity", "method": {"name": "r²SCAN", "program": "The DFT code and BoltzTraP2 26.3.1", "known_error": "In our tests on 28 metals, its plasma frequencies missed the measured ones by 13% in the median and were mostly too high, most of all in the magnets Fe and FeSn, at 1.7 and 2.6 times the measured."}, "notes": ["BoltzTraP2 interpolated the bands from 4508 irreducible k-points. The sums over the Fermi surface are at 300 K, without spin–orbit coupling. The plasma frequency is Drude's, unscreened. All electrons are taken to have one mean free path λ, which isn't calculated. Correlations that make electrons heavier are left out."], "values": {"plasma_frequency_eV": 3.67, "rms_fermi_velocity_1e5_m_per_s": 4.78, "resistivity_times_mean_free_path_1e-16_ohm_m2": 19.2, "lowest_plasma_frequency_eV": 3.33, "highest_plasma_frequency_eV": 3.93, "resistivity_times_mean_free_path_along_best_axis_1e-16_ohm_m2": 17.8, "resistivity_times_mean_free_path_along_worst_axis_1e-16_ohm_m2": 21.5}, "structure": {"cell": {"a": 10.88, "b": 12.514, "c": 6.23}, "sites": [["La", "8j", 0.241, 0.3712, 0], ["Ag", "4a", 0, 0, 0.25], ["Ag", "8j", 0.123, 0.6291, 0], ["Al", "4b", 0.5, 0, 0.25], ["Al", "8g", 0, 0.2398, 0.25], ["Al", "8j", 0.1422, 0.1169, 0]], "relaxed_in": "r²SCAN", "starting_structure": "a calculated one from the Alexandria database"}, "ground_state": {"method": "r²SCAN", "program": "dft", "energy_above_hull_meV_per_atom": 5, "magnetic_order": "none"}, "notes_on_the_results": {"notes": ["The plasma frequency is 3.93 eV along b, 3.72 along c and 3.33 along a, with a root mean square of 3.67. On their own k-mesh, these sums have 0.48 states per eV and atom at the Fermi level.", "The resistivity times λ is 17.8 × 10⁻¹⁶ Ω m² along b, 18.5 along c and 21.5 along a, with a harmonic mean of 19.2."]}, "run_times": {"this_property": ["r²SCAN single point with band energies, 15 runs (20 atoms, 144 k-points): from 18 s (bands at 38 k-points) to 1.8 min (bands at 1,127 k-points) on 16 vCPUs (AMD EPYC), summing to 17 min.", "BoltzTraP2, band interpolation and Boltzmann transport, 5 runs (20 atoms): from 2 s (8 bands, 38 irreducible k-points) to 13 s (9 bands, 1,619 irreducible k-points) on 4 vCPUs (AMD EPYC), summing to 27 s.", "BoltzTraP2, band interpolation and Boltzmann transport (20 atoms, 9 bands, 4,508 irreducible k-points): 69 s on 32 vCPUs (AMD EPYC).", "Together these used 5.2 vCPU-hours."]}}